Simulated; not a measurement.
{"formula": "Y2Pd4ZnSi3", "space_group": "P-4m2", "property": "plasma frequency and Fermi velocity", "method": {"name": "r²SCAN", "program": "The DFT code and BoltzTraP2 26.3.1", "known_error": "In our tests on 28 metals, its plasma frequencies missed the measured ones by 13% in the median and were mostly too high, most of all in the magnets Fe and FeSn, at 1.7 and 2.6 times the measured."}, "notes": ["BoltzTraP2 interpolated the bands from 1904 irreducible k-points. The sums over the Fermi surface are at 300 K, without spin–orbit coupling. The plasma frequency is Drude's, unscreened. All electrons are taken to have one mean free path λ, which isn't calculated. Correlations that make electrons heavier are left out."], "structure": {"cell": {"a": 4.153, "c": 10.033}, "sites": [["Y", "2g", 0, 0.5, 0.2514], ["Pd", "1a", 0, 0, 0], ["Pd", "1b", 0.5, 0.5, 0], ["Pd", "2g", 0, 0.5, 0.6346], ["Zn", "1c", 0.5, 0.5, 0.5], ["Si", "1d", 0, 0, 0.5], ["Si", "2g", 0, 0.5, 0.8686]], "relaxed_in": "r²SCAN", "starting_structure": "a calculated one from the Alexandria database"}, "values": {"plasma_frequency_eV": 4.62, "rms_fermi_velocity_1e5_m_per_s": 5.59, "resistivity_times_mean_free_path_1e-16_ohm_m2": 13.3, "lowest_plasma_frequency_eV": 3.66, "highest_plasma_frequency_eV": 5.04, "resistivity_times_mean_free_path_along_best_axis_1e-16_ohm_m2": 11.0, "resistivity_times_mean_free_path_along_worst_axis_1e-16_ohm_m2": 22.9}, "ground_state": {"method": "r²SCAN", "program": "dft", "energy_above_hull_meV_per_atom": 34, "magnetic_order": "none"}, "notes_on_the_results": {"notes": ["The plasma frequency is 5.04 eV in the ab plane and 3.66 along c, with a root mean square of 4.62. On their own k-mesh, these sums have 0.45 states per eV and atom at the Fermi level.", "The resistivity times λ is 11.0 × 10⁻¹⁶ Ω m² in the ab plane and 22.9 along c, with a harmonic mean of 13.3."]}, "run_times": {"this_property": ["r²SCAN single point with band energies (10 atoms, 256 k-points, bands at 56 k-points): 20 s on 4 vCPUs (AMD EPYC).", "r²SCAN single point with band energies, 9 runs (10 atoms, 256 k-points): from 13 s (bands at 126 k-points) to 33 s (bands at 720 k-points) on 16 vCPUs (AMD EPYC), summing to 3.6 min.", "BoltzTraP2, band interpolation and Boltzmann transport, 5 runs (10 atoms, 8 bands): from 5 s (56 irreducible k-points) to 34 s (1,904 irreducible k-points) on 4 vCPUs (AMD EPYC), summing to 58 s.", "Together these used 64 vCPU-minutes."]}}